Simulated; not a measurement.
{"formula": "YIn", "space_group": "Pm-3m", "property": "relaxed structure and formation energy", "method": {"name": "r²SCAN", "program": "dft", "known_error": "On alloys and other crystals with few anions or none in our tests, it missed measured formation enthalpies by 0.05 eV per atom and volumes by 1.5% on average."}, "notes": ["A learned potential took the relaxation's first steps, and DFT finished it. No distortion of lower symmetry was looked for, except any that an order of spins or orbitals brings, so the crystal may be unstable against one.", "The hull is built from a list of measured and predicted phases of these elements, in the same method. Most of those were relaxed by a learned potential and then loosely by DFT, which in a few left the potential's cell as it was.", "In our tests the cohesive energies of 22 transition metals missed by 0.4 eV per atom on average, and a compound carries its elements' errors in proportion.", "The states at the Fermi level are averaged over about 0.1 eV.", "A real form can lie above another if it is made at high pressure or temperature. DFT can also misrank two forms, as r²SCAN puts rutile above anatase, and hcp Co above bcc."], "values": {"formation_energy_eV_per_atom": -0.604, "energy_above_hull_meV_per_atom": 17, "cohesive_energy_eV_per_atom": 3.86, "band_gap_eV": 0.0, "states_at_fermi_level_per_eV_per_atom": 0.46, "unenhanced_sommerfeld_coefficient_mJ_per_K2_per_mol_of_atoms": 1.09, "density_g_per_cm3": 6.39, "volume_Å3_per_atom": 26.46, "magnetic_order": "none", "dimensions_of_bonding": 3, "is_polar": false, "nearest_neighbours_Å": {"Y–In": 3.25}, "neighbours": {"Y": "8 In at 3.25 Å and 6 Y at 3.75 Å", "In": "8 Y at 3.25 Å [cube]"}, "shortest_distances_of_other_pairs_Å": {"In–In": 3.75}, "lowest_mixture_of_other_formulas": [{"formula": "Y3In2", "space_group": "I4/mcm", "share_of_atoms": 0.556, "formation_energy_eV_per_atom": -0.592, "structure_is_by_analogy": true}, {"formula": "Y3In5", "space_group": "Pnma", "share_of_atoms": 0.444, "formation_energy_eV_per_atom": -0.621, "structure_is_from": "the Materials Project"}], "energy_above_that_mixture_meV_per_atom": 1}, "measured": ["Measured at an unlisted temperature: a = 3.810 Å (Yatsenko et al., Journal of the Less-Common Metals 90, 95, 1983; COD 1539397). The relaxed volume is 4.3% smaller.", "Measured: volume 27.65 Å³/atom (diffraction)."], "structure": {"cell": {"a": 3.754}, "sites": [["Y", "1a", 0, 0, 0], ["In", "1b", 0.5, 0.5, 0.5]], "relaxed_in": "r²SCAN", "before_relaxation": {"source": "a measured one from the Crystallography Open Database", "space_group": "Pm-3m", "cell": {"a": 3.81}, "sites": [["Y", "1a", 0, 0, 0], ["In", "1b", 0.5, 0.5, 0.5]]}}, "notes_on_the_results": {"notes": ["The formation energy is relative to hcp Y (ferromagnetic in r²SCAN, unlike the real metal; the moments lower it by about 40 meV per atom) and tetragonal In.", "The crystal lies 17 meV per atom above another structure of this formula, one built by analogy with a form of YAl, in space group Cmcm. That structure has a formation energy of −0.621 eV per atom and 28.3 Å³ per atom, and is listed with 4 atoms in its primitive cell. On its own mesh of k-points, that structure's gap is zero in r²SCAN (a full calculation may find another magnetic order).", "The relaxed crystal is itself among the listed phases, one from the Materials Project, and the Materials Project or the COD lists a sample in its space group.", "No lower state came from starting with parallel or opposed spins."]}, "run_times": {"relaxation_and_ground_state": ["r²SCAN single point, 9 runs: from 1 s (2 atoms, 1,024 k-points, light settings) to 12 s (4 atoms, 512 k-points, spin-polarised, light settings) on 4 vCPUs, summing to 44 s.", "r²SCAN relaxation, 2 runs (2 atoms, 4 steps): 5 s (13×13×13 k-mesh) and 10 s (4,000 k-points) on 4 vCPUs.", "r²SCAN single point with band energies (2 atoms, 864 k-points, bands at 146 k-points): 3 s on 4 vCPUs (Intel Xeon).", "Together these used 4.1 vCPU-minutes."]}}